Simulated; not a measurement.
{"formula": "LaPdIrO6", "space_group": "P-31c", "property": "a calculation that gave no result", "of": {"calculation": "magnetocrystalline anisotropy", "settings": {"functional": "r2SCAN", "self-consistent": true}}, "method": {"name": "magnetocrystalline anisotropy, for the crystal as relaxed in r²SCAN", "program": "dft"}, "notes": ["The remaining notes are on the crystal's structure and ground state.", "The ground state's two gaps alone don't show whether spin–orbit coupling has inverted the bands.", "With spin–orbit coupling a gap in r²SCAN is usually too narrow, unless the bands are inverted, so it needn't be nearer the real one than the gap without.", "The magnetic orders were compared without spin–orbit coupling, which is strong on Ir, and can change which is lowest.", "r²SCAN can choose the wrong magnetic order, or give one to a crystal that really has none."], "caution": "The crystal's structure or ground state is in some doubt; see the notes after the results.", "structure": {"cell": {"a": 5.227, "c": 10.296}, "sites": [["La", "2b", 0, 0, 0], ["Pd", "2c", "1/3", "2/3", 0.25], ["Ir", "2d", "2/3", "1/3", 0.25], ["O", "12i", 0.006, 0.3711, 0.6451]], "relaxed_in": "r²SCAN", "starting_structure": "a calculated one from the Alexandria database"}, "ground_state": {"method": "r²SCAN", "program": "dft", "energy_above_hull_meV_per_atom": 19, "magnetic_order": "antiferromagnetic"}, "notes_on_the_results": {"notes": ["The anisotropy is not settled, since with spin–orbit coupling it is left with under 0.1 eV of gap. The finest k-mesh has 75 points, with a smearing of 0.05 eV.", "The remaining notes are on the crystal's structure and ground state.", "Without a U, the gap in r²SCAN of a compound with moments on an open d shell can be several times too narrow."]}, "run_times": {"this_calculation": ["r²SCAN single point with force-theorem magnetic anisotropy, stopped by an error (18 atoms, 75 k-points, spin-polarised): 35 s on 16 vCPUs (AMD EPYC).", "r²SCAN single point (18 atoms, 75 k-points, spin-polarised): 51 s on 4 vCPUs (AMD EPYC).", "pymatgen, Ewald sums of magnetic dipoles: 1 s on 4 vCPUs (AMD EPYC).", "r²SCAN+SOC single point, 3 runs (18 atoms): from 1.7 min (75 k-points) to 28 min (256 k-points) on 16 vCPUs (AMD EPYC), summing to 38 min.", "Together these used 10 vCPU-hours."]}}